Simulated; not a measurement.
{"formula": "Rh2FeSi", "space_group": "P4/mmm", "property": "electric field gradients and quadrupole couplings", "method": {"name": "r²SCAN", "program": "dft", "known_error": "In our tests on 74 crystals, none a known magnet or with a U, 83 quadrupole couplings lay typically 10% from the measured ones, but small ones can be far off, and in four salts with nearly degenerate d orbitals Fe's Mössbauer splittings were mostly 1.6 to 3 times too large."}, "notes": ["The gradients are for atoms at rest. Vzz is the tensor's principal value of largest size.", "The gradients are those of the magnetic state, whose order, uneven filling of the orbitals or slight distortion can give a site a gradient or an asymmetry that the structure's symmetry forbids. Where it makes a site's atoms differ, the largest is given.", "The remaining notes are on the crystal's structure and ground state.", "r²SCAN puts the magnetic metals Cr, Fe and Co too low in energy beside many of their compounds, so one that has been made can seem unstable, most of all where that element is among its competing phases.", "r²SCAN can give a metal moments that are too large, or that the real one lacks, and can choose the wrong order."], "caution": "Some of these results are doubtful; see the notes after them.", "values": {"sites": {"Rh": {"Vzz_1e21_V_per_m2": 0.7, "asymmetry": 0.0}, "Fe": {"Vzz_1e21_V_per_m2": 3.17, "asymmetry": 0.0, "Vzz_axis": "along c"}, "Si": {"Vzz_1e21_V_per_m2": -1.96, "asymmetry": 0.0}}}, "structure": {"cell": {"a": 2.811, "c": 6.559}, "sites": [["Rh", "2g", 0, 0, 0.2793], ["Fe", "1c", 0.5, 0.5, 0], ["Si", "1d", 0.5, 0.5, 0.5]], "relaxed_in": "r²SCAN", "starting_structure": "a calculated one from the Alexandria database"}, "ground_state": {"method": "r²SCAN", "program": "dft", "energy_above_hull_meV_per_atom": 70, "magnetic_order": "ferromagnetic"}, "notes_on_the_results": {"notes": ["By Löwdin's projections, Fe's d orbitals hold 6.48 electrons, and dxy + dx²−y² − (dxz + dyz)/2 − dz² is +0.15, with z along the axis of Vzz. These counts move charge from anions to cations, so they compare only between sites with like neighbours, and to about 0.03 electron. A positive imbalance makes Vzz more positive, but uneven p orbitals, which aren't counted, often outweigh it.", "At Rh and Si, a coarser mesh of k-points may change the gradient by up to a quarter, or by 0.04 × 10²¹ V/m² where it is small.", "The remaining notes are on the crystal's structure and ground state.", "Another structure of this formula, one built by analogy with a form of Rh₂FeSn, in space group I4/mmm, lies 19 meV per atom below the crystal."]}, "run_times": {"this_property": ["r²SCAN single point with electric field gradients, 2 runs (4 atoms, spin-polarised): 16 s (7,744 k-points) and 87 s (18,816 k-points) on 16 vCPUs.", "r²SCAN single point (4 atoms, 4,624 k-points, spin-polarised): 38 s on 4 vCPUs (AMD EPYC).", "Together these used 30 vCPU-minutes."]}}